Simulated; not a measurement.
{"formula": "Na2AgPaTe4", "space_group": "P2/m", "property": "band gap", "method": {"name": "HSE06, without phonons or spin–orbit coupling, but for the values that name the coupling", "program": "dft", "known_error": "In our three tests on gaps that end in an empty f level, HSE06 without spin–orbit coupling lay 0 to 1.1 eV above the measured optical gap."}, "notes": ["HSE06's band edges were sought on its k-mesh, at points where the ground state's bands lie at or near their edges, and where its own levels pointed to a narrower gap. So a place that symmetry doesn't fix is usually taken from those bands, and is only rough.", "The change that spin–orbit coupling makes to the gap is from HSE06 made self-consistent with it.", "Coordinates of k are in the reciprocal axes of the conventional cell.", "The remaining notes are on the crystal's structure and ground state.", "Few compounds of Pa have been made, so a missing competing phase is likelier than usual.", "The ground state's two gaps alone don't show whether spin–orbit coupling has inverted the bands."], "values": {"band_gap_eV": 0.94, "gap_type": "indirect", "valence_top_at": "Γ", "conduction_bottom_at": "near k = (0.5, 0.33, −0.5)", "least_direct_gap_eV": 1.0, "least_direct_gap_at": "zone-boundary point k = (0.5, 0.5, −0.5)", "band_gap_with_spin_orbit_eV": 0.79, "least_direct_gap_with_spin_orbit_eV": 0.82}, "structure": {"cell": {"a": 7.335, "b": 4.441, "c": 7.801, "beta": 109.01}, "sites": [["Na", "1a", 0, 0, 0], ["Na", "1e", 0.5, 0.5, 0], ["Ag", "1f", 0, 0.5, 0.5], ["Pa", "1g", 0.5, 0, 0.5], ["Te", "2m", 0.2474, 0, 0.7262], ["Te", "2n", 0.2594, 0.5, 0.2652]], "relaxed_in": "r²SCAN+rVV10", "starting_structure": "a calculated one from the Alexandria database"}, "ground_state": {"method": "r²SCAN+rVV10", "program": "dft", "energy_above_hull_meV_per_atom": 64, "band_gap_eV": 0.31, "band_gap_with_spin_orbit_eV": 0.14, "magnetic_order": "none"}, "run_times": {"this_property": ["HSE06 single point with band energies, 4 runs (8 atoms): from 61 s (45 k-points, bands at 1 k-point) to 2.5 min (45 k-points, bands at 9 k-points) on 16 vCPUs (Intel Xeon), summing to 7.9 min.", "HSE06 single point, 3 runs (8 atoms): from 36 s (30 k-points) to 1.9 min (72 k-points) on 16 vCPUs (Intel Xeon), summing to 3.2 min.", "HSE06+SOC single point with band energies, 2 runs (8 atoms, 45 k-points): 4.6 min (bands at 1 k-point) and 8.3 min (bands at 7 k-points) on 32 vCPUs (Intel Xeon).", "Together these used 9.9 vCPU-hours."]}}